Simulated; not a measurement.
{"material": "amorphous Si₆₅Al₃₅ oxynitride with 53% N", "nominal_atomic_percent": {"Al": 14.33, "N": 31.3, "O": 27.76, "Si": 26.61}, "how_its_cells_were_made": "The learned potential PET-MAD-S 1.6 cooled 6 melts of about 102 atoms (starting temperature 3800 to 4200 K) at 84 to 91 K/ps, with its pressure corrected to DFT's, to 45% of their starting temperature, and then to 300 K in a few ps. VASP, in r²SCAN+rVV10 without spin, then relaxed each glass's atoms and volume at 0 K. Springs kept the hot anions from pairing. So fast a quench leaves more disorder than a real glass has, and the composition may really crystallise or unmix.", "cells": 6, "density": {"method": "The volume that VASP's r²SCAN+rVV10 gave after the learned potential's quench.", "known_error": "It was 4% from the measured density (root mean square) in 45 oxide glasses and dense films.", "g_per_cm3": 2.87}, "thermal_conductivity": {"method": "Calculated by the harmonic theory of Allen and Feldman, in r²SCAN+rVV10 without spin, by our plane-wave PAW DFT code. That relaxed each cell's atoms again at its volume, to 0.003 eV/Å, and found its force constants by perturbation theory, at 500 eV and Γ. They were interpolated to 4×4×4 wavevectors, with the long-ranged forces of the Born charges. A mode's diffusivity sums its couplings to the others by the heat flux, and we gave that sum's delta function a Gaussian's standard deviation of 1.6 to 1.7 meV, which is four spacings of the lower half of the modes. The modes have Bose–Einstein statistics, and the structure is frozen at every temperature. Anharmonicity, the long free paths of sound waves, any electrons' heat and a film's interfaces are left out.", "known_error": "It usually reads low, and it failed its check on films. For about 55 bulk oxide glasses at room temperature, it gave a median 0.8 of the measured value, and 0.65 to 1.1 for eight in ten. About a quarter of those were measured as diffusivities, which we multiplied by our own heat capacities. For 19 oxide and nitride films the median was 0.8 too, but that range was 0.5 to 1.6, and it predicted the changes between one laboratory's films no better than assuming none. In–Zn and In–Ga–Zn oxides read 0.45 to 0.75, and no oxide of Hf or Zr could be checked. Other temperatures are nearly unchecked, and the cold values can be much lower still, as Si₃N₄'s was at 100 K.", "numerical_tests": "In tests on three to fourteen oxide cells each, other k-points, a higher cutoff or HSE06 moved the value at 300 K by under 2%. Twice the atoms moved Al₂O₃'s by 2%, and SiO₂'s by −1 ± 8%. VASP's force constants, with our own sum, agreed within 3% in two cells.", "cautions": ["Some of these results are doubtful; see the notes after them."], "at_300_k_w_per_m_k": 1.24, "its_standard_error_over_the_cells": 0.03, "by_cell_at_300_k_w_per_m_k": {"1": 1.25, "2": 1.22, "3": 1.27, "4": 1.26, "5": 1.31, "6": 1.12}, "thermal_diffusivity_at_300_k_mm2_per_s": 0.595, "by_temperature_w_per_m_k": {"100 K": 0.49, "150 K": 0.765, "200 K": 0.972, "250 K": 1.13, "300 K": 1.24, "400 K": 1.39, "500 K": 1.49, "600 K": 1.55}, "notes_on_the_results": {"cautions": ["In cells 1, 2, 4, 5 and 6, halving or doubling the Gaussian changes the value at 100 K by 10 to 15%."]}}, "minimum_thermal_conductivity": {"method": "Cahill and Pohl's formula, for comparison, with the speeds of sound from Voigt's averages of VASP's r²SCAN+rVV10 elastic constants. For those a learned potential proposed how the ions follow a strain.", "known_error": "For about 75 oxides and nitrides, the value at 300 K was a median 1.0 times the measured one, and 0.7 to 1.6 for eight in ten. Such cells' Young's moduli average about a fifth under the measured ones, so the speeds are probably a tenth low.", "longitudinal_and_transverse_speeds_km_per_s": [8.49, 4.83], "at_300_k_w_per_m_k": 1.4, "at_high_temperature_w_per_m_k": 2.0}, "thermodynamics": {"method": "Our harmonic sums over the same r²SCAN+rVV10 modes of our DFT code, at constant volume.", "known_error": "They weren't checked against measurements. They leave out anharmonicity, expansion, the glass transition and the configurational entropy.", "heat_capacity_j_per_g_k": {"100 K": 0.202, "150 K": 0.361, "200 K": 0.503, "250 K": 0.625, "300 K": 0.727, "400 K": 0.878, "500 K": 0.976, "600 K": 1.04}, "vibrational_entropy_at_300_k_j_per_k_and_mole_of_atoms": 11.8, "zero_point_energy_mev_per_atom": 104.0}, "vibrations": {"method": "Our sums over the same harmonic r²SCAN+rVV10 modes and Allen–Feldman diffusivities of our DFT code, with the cells pooled. A participation ratio is 1 where all atoms share a mode's energy equally.", "known_error": "They weren't checked against measurements. In four cells of various glasses, VASP's wavenumbers agreed within about 5 cm⁻¹ (root mean square). So small a cell describes the lowest band poorly, and overstates a localised mode's participation ratio.", "columns": ["per cent of the modes", "their mean diffusivity in mm²/s", "per cent of the conductivity at 300 K", "their mean participation ratio at Γ", "per cent of the infrared intensity at Γ, by the Born charges of every cell"], "by_wavenumber_per_cm": {"0 to 100": [1.8, 1.748, 8.7, 0.32, 0.2], "100 to 200": [9.5, 0.851, 22.2, 0.45, 0.9], "200 to 300": [13.0, 0.706, 23.4, 0.46, 2.4], "300 to 400": [13.7, 0.62, 19.4, 0.49, 4.4], "400 to 500": [11.4, 0.491, 11.1, 0.47, 8.0], "500 to 600": [8.9, 0.425, 6.3, 0.41, 6.5], "600 to 700": [8.7, 0.32, 3.8, 0.34, 9.2], "700 to 800": [8.3, 0.228, 2.0, 0.29, 13.8], "800 to 900": [7.8, 0.212, 1.4, 0.22, 19.6], "900 to 1000": [6.3, 0.215, 0.9, 0.16, 15.6], "1000 to 1100": [6.1, 0.233, 0.7, 0.16, 11.8], "1100 to 1200": [3.8, 0.206, 0.3, 0.08, 6.1], "1200 to 1300": [0.7, 0.117, 0.0, 0.03, 1.3]}}, "dielectric_response": {"method": "Perturbation theory in r²SCAN+rVV10 by our DFT code, on a shifted 2×2×2 mesh, with the ions' part from the harmonic modes at Γ. One soft mode can dominate that part in a cell, so these are medians over every cell.", "known_error": "These weren't themselves checked against measurements. In 356 oxide cells both constants were a median 2% above those of a method in VASP, whose static constant erred by about 25% against measured oxides. That one was 1.6 to 1.8 times too high for five of nine films with much La or Zr, and only 0.4 to 0.6 of the four highest measured constants, those of Nb₂O₅, SrTa₂O₆, LaLuO₃ and a bismuth borate.", "electronic_dielectric_constant": 3.32, "static_dielectric_constant": 8.07, "mean_born_charges_e": {"Al": 2.78, "N": -2.26, "O": -1.93, "Si": 3.2}}, "run_times": ["r²SCAN+rVV10 relaxation, perturbation theory with a field and Allen–Feldman sums in our DFT code, 6 runs (100 to 105 atoms): 301 to 393 s each on 16 vCPUs (AMD EPYC)."]}